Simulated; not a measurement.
{"material": "amorphous SiO₂/largely crystalline HfO₂ with an oxide layer of 50% Ge and 50% Rb, at 3.6×10¹⁴ cations/cm²", "family": "thinner and thicker dipole layers between amorphous silica and largely crystalline hafnia", "design": {"dopant": "Rb", "codopant": "Ge", "share": 50, "cations": 4}, "added_cations_1e14_per_cm2": {"Ge": 1.81, "Rb": 1.81}, "method": "Learned potentials made this structure. NEP89 quenched the two films, and PET-MAD relaxed them, and then, with every mass set to 25 u, melted the middle of the stack at 5000 K, held it at 3200 K for 4.5 ps, cooled it to 1400 K in 9 ps and then to 100 K, and relaxed it. r²SCAN at 500 eV (PAW, Γ point, dipole correction) then relaxed it for up to 12 steps, towards 0.12 eV/Å. Atoms tagged 0 stayed where the potentials put them, and those tagged 2 moved as one body. The undoped stacks' and crystalline oxides' values were calculated beforehand in the DFT code, with the same PAW files. A threshold shift is the vacuum step of a blank, which is the same stack with a layer of HfO₂, less this stack's. The blank's layer has as many cations as this one. What HSE06 adds to the blank is taken from a blank with eight. No cell was tested for whether bonds still join the silica to the hafnia.", "check_against_measurements": "At this dose the method failed its check. With La, Al and Y, mean shifts from the blank were 0.165 V off, where predicting no shift gives 0.166, though the three came out in the measured order. From the stack with no layer, which wasn't the check's zero, they were 0.05 V off. The measured values were interpolated or scaled from other doses, and the other elements and quantities are unchecked at this one. No measured shift was compared for Ge. No measured shift was compared for Rb.", "limits": "There is no silicon channel, gate metal or fixed charge, and the layer was put at the interface by hand. The potentials have no explicit long-range electrostatics. PET-MAD's energies favour large dipoles more than r²SCAN's do, so it probably exaggerates differences between layers. The slab's free faces can set its gap. The melt's height is fixed by an assumed volume for each oxide, which the added thickness mostly repeats.", "note": "This is one small glass. Its step scatters from glass to glass by 0.6 to 1.2 V, depending on the layer, so only the mean of many is a prediction. A state's shares are as the DFT code divides it among the atoms, and another division would give other shares.", "zero_of_the_shifts": "The blank only adds HfO₂ to HfO₂, which should shift nothing, yet its vacuum step lies 0.21 ± 0.05 V from that of the stack with no layer, for an unknown cause. So the zero of these shifts is unsure by about that much, and those from the blank were mostly more negative than the measured ones.", "threshold_shift_of_all_cells_V": {"mean": -0.811, "standard_error": 0.086, "cells": 125, "mean_from_the_stack_with_no_layer": -0.596}, "r2SCAN": {"vacuum_step_hafnia_less_silica_eV": -0.207, "slab_gap_eV": 4.089, "highest_filled_state_shares": {"O": 0.96, "Si": 0.0, "Hf": 0.04, "Ge": 0.0, "Rb": 0.0}, "lowest_empty_state_shares": {"O": 0.61, "Si": 0.04, "Hf": 0.17, "Ge": 0.15, "Rb": 0.03}, "threshold_shift_V": -0.6, "largest_force_left_eV_per_angstrom": 0.083, "dopants": {"Ge": {"effective_coordination_number": 3.87, "oxygen_bond_angstrom": 1.751, "share_of_its_oxygens_on_Si": 0.0, "share_of_its_oxygens_on_Hf": 1.0}, "Rb": {"effective_coordination_number": 5.93, "oxygen_bond_angstrom": 3.063, "share_of_its_oxygens_on_Si": 0.38, "share_of_its_oxygens_on_Hf": 0.77}}, "Si_O_Si_bridges": 46, "oxygens_on_one_Si": 4, "O_O_bonds": 0}, "HSE06_on_that_structure": {"vacuum_step_hafnia_less_silica_eV": -0.29, "slab_gap_eV": 5.165}, "structure_from_the_learned_potentials": {"cell_angstrom": [10.5, 10.5, 28.0], "elements": "O Si Si O O Si Si O O Si O O Si O O O O O Si O O O O O O O O O Si O O Si O O O Si Si O O O Si O O O Si O O Si O O Si Si Si O Si O O O O Si O O Si Si Si O Si Si O O O O Hf Hf O Hf Hf O O O Hf Hf O O O O O O O O O O Hf O O O Hf Hf Hf O O O O O O Hf O Hf O O O O O O O O O Hf Hf Hf O O O Hf O O O Hf O O Hf Hf Hf O O Hf O O Hf O O Hf O Hf Ge O O O O Rb Rb Ge O", "tags": "100010111110100100110000101010101110111100001000010111000110101000100110121112112212122212122221121221112221121211222221211111121211212222111122111111111", "positions_angstrom": [[0.269, 0.13, 10.049], [2.773, 7.508, 6.169], [5.548, 6.995, 6.973], [3.584, 1.217, 7.914], [2.485, 1.577, 10.177], [3.217, 6.475, 8.679], [10.352, 5.014, 10.691], [2.346, 1.369, 14.558], [4.197, 10.049, 9.803], [4.128, 9.755, 11.411], [8.264, 2.508, 9.299], [2.497, 7.604, 7.768], [1.672, 2.289, 13.433], [8.548, 8.969, 6.011], [0.393, 4.509, 6.748], [10.071, 8.962, 12.149], [6.854, 7.806, 7.485], [10.115, 5.268, 9.111], [3.863, 1.107, 9.447], [0.276, 8.637, 14.829], [9.142, 8.653, 8.581], [6.147, 5.694, 6.211], [2.276, 0.732, 5.782], [8.913, 0.657, 7.548], [1.369, 4.538, 11.007], [10.33, 0.14, 5.404], [0.827, 1.421, 12.298], [8.212, 4.478, 7.455], [1.472, 0.634, 11.051], [4.796, 1.503, 5.632], [9.19, 4.004, 11.231], [2.027, 4.667, 6.701], [3.01, 6.822, 10.199], [7.784, 10.181, 12.598], [5.118, 2.057, 9.86], [0.05, 9.358, 9.002], [5.302, 3.659, 9.642], [2.57, 10.102, 11.758], [5.391, 0.139, 11.939], [4.335, 8.205, 11.923], [6.69, 4.342, 6.912], [7.545, 0.778, 5.288], [4.416, 7.71, 6.017], [2.776, 3.269, 6.292], [6.967, 0.508, 11.521], [5.593, 3.934, 8.054], [2.401, 5.958, 5.733], [9.656, 5.201, 7.563], [9.346, 6.672, 6.952], [7.344, 2.089, 11.761], [8.824, 0.057, 6.016], [2.896, 4.305, 11.566], [0.403, 7.813, 11.467], [0.724, 8.176, 9.909], [1.202, 10.078, 6.109], [2.55, 5.073, 8.19], [4.798, 6.534, 8.333], [10.041, 6.414, 11.455], [3.947, 4.229, 10.307], [6.364, 1.635, 6.045], [6.618, 4.208, 10.457], [6.475, 1.238, 7.627], [7.892, 3.201, 10.722], [3.366, 1.736, 6.398], [7.773, 1.135, 8.61], [0.888, 9.844, 7.699], [3.172, 7.054, 11.777], [8.456, 7.984, 7.277], [6.737, 3.186, 5.8], [3.493, 5.601, 12.394], [7.357, 0.196, 9.923], [1.851, 8.677, 5.516], [4.423, 3.23, 18.323], [4.549, 2.229, 22.286], [4.141, 2.572, 16.492], [0.929, 3.265, 18.626], [1.24, 8.834, 18.572], [2.798, 1.08, 22.711], [3.074, 7.652, 18.358], [8.281, 7.194, 17.286], [2.795, 10.146, 21.183], [6.301, 10.145, 21.182], [7.032, 5.714, 15.523], [4.548, 3.482, 20.705], [1.088, 4.629, 17.052], [6.3, 8.772, 22.651], [9.798, 8.771, 22.663], [8.059, 8.734, 20.7], [8.6, 3.435, 16.613], [2.796, 6.333, 22.712], [6.275, 10.012, 19.107], [4.548, 0.757, 20.896], [9.796, 4.891, 21.187], [8.048, 6.01, 20.892], [6.299, 1.08, 22.71], [2.764, 10.025, 19.162], [7.839, 8.884, 18.451], [4.548, 7.479, 22.283], [2.636, 5.958, 17.422], [1.04, 8.733, 20.7], [8.05, 3.484, 20.703], [9.683, 1.889, 18.663], [8.076, 10.16, 17.042], [6.259, 2.436, 18.353], [1.047, 0.76, 20.894], [2.795, 4.893, 21.19], [4.547, 6.007, 20.897], [2.739, 1.167, 16.526], [9.776, 4.485, 19.103], [6.3, 3.521, 22.658], [4.101, 10.22, 16.818], [8.05, 0.76, 20.891], [2.669, 2.116, 18.478], [0.615, 3.378, 13.997], [1.047, 3.482, 20.707], [2.794, 8.772, 22.651], [6.298, 6.332, 22.71], [8.05, 2.227, 22.285], [6.298, 4.894, 21.187], [6.315, 5.982, 17.391], [4.549, 8.732, 20.7], [1.162, 10.188, 17.085], [2.682, 4.647, 19.044], [8.102, 3.225, 18.6], [9.807, 9.577, 18.914], [9.934, 5.996, 15.24], [8.086, 8.12, 14.431], [8.05, 7.479, 22.283], [5.914, 7.794, 17.971], [9.794, 3.519, 22.661], [9.871, 0.596, 17.048], [9.29, 9.643, 13.866], [1.045, 7.48, 22.284], [6.694, 4.896, 18.958], [9.795, 6.328, 22.712], [9.798, 10.141, 21.185], [9.798, 1.076, 22.712], [1.046, 6.008, 20.896], [4.498, 9.211, 18.456], [0.705, 2.24, 16.668], [2.867, 3.064, 12.58], [10.323, 3.85, 15.73], [2.798, 3.522, 22.662], [1.047, 2.226, 22.289], [8.354, 6.837, 15.542], [2.364, 6.474, 15.436], [1.748, 7.526, 12.329], [4.505, 5.149, 17.244], [0.761, 7.294, 17.346], [6.428, 1.425, 15.467], [7.214, 7.311, 11.695], [0.817, 7.215, 15.559], [9.497, 0.705, 15.056]]}, "structure_after_r2SCAN": {"cell_angstrom": [10.5, 10.5, 28.0], "elements": "O Si Si O O Si Si O O Si O O Si O O O O O Si O O O O O O O O O Si O O Si O O O Si Si O O O Si O O O Si O O Si O O Si Si Si O Si O O O O Si O O Si Si Si O Si Si O O O O Hf Hf O Hf Hf O O O Hf Hf O O O O O O O O O O Hf O O O Hf Hf Hf O O O O O O Hf O Hf O O O O O O O O O Hf Hf Hf O O O Hf O O O Hf O O Hf Hf Hf O O Hf O O Hf O O Hf O Hf Ge O O O O Rb Rb Ge O", "tags": "100010111110100100110000101010101110111100001000010111000110101000100110121112112212122212122221121221112221121211222221211111121211212222111122111111111", "positions_angstrom": [[0.259, 0.138, 10.028], [2.773, 7.508, 6.169], [5.548, 6.995, 6.973], [3.584, 1.217, 7.914], [2.467, 1.584, 10.162], [3.217, 6.475, 8.679], [10.339, 5.032, 10.697], [2.267, 1.396, 14.532], [4.168, 10.046, 9.8], [4.105, 9.769, 11.413], [8.269, 2.509, 9.289], [2.497, 7.604, 7.768], [1.622, 2.324, 13.406], [8.548, 8.969, 6.011], [0.393, 4.509, 6.748], [10.072, 9.012, 12.102], [6.854, 7.806, 7.485], [10.115, 5.268, 9.111], [3.846, 1.106, 9.45], [0.301, 8.685, 14.737], [9.142, 8.653, 8.581], [6.147, 5.694, 6.211], [2.276, 0.732, 5.782], [8.913, 0.657, 7.548], [1.363, 4.582, 11.007], [10.33, 0.14, 5.404], [0.792, 1.454, 12.261], [8.212, 4.478, 7.455], [1.451, 0.646, 11.04], [4.796, 1.503, 5.632], [9.185, 4.006, 11.231], [2.027, 4.667, 6.701], [3.026, 6.833, 10.196], [7.748, 10.141, 12.576], [5.103, 2.057, 9.857], [0.05, 9.358, 9.002], [5.292, 3.656, 9.643], [2.548, 10.123, 11.756], [5.37, 0.162, 11.914], [4.3, 8.225, 11.938], [6.69, 4.342, 6.912], [7.545, 0.778, 5.288], [4.416, 7.71, 6.017], [2.776, 3.269, 6.292], [6.957, 0.49, 11.506], [5.593, 3.934, 8.054], [2.401, 5.958, 5.733], [9.656, 5.201, 7.563], [9.346, 6.672, 6.952], [7.356, 2.069, 11.748], [8.824, 0.057, 6.016], [2.886, 4.325, 11.568], [0.37, 7.829, 11.45], [0.729, 8.171, 9.893], [1.202, 10.078, 6.109], [2.55, 5.073, 8.19], [4.798, 6.534, 8.333], [10.0, 6.433, 11.446], [3.945, 4.242, 10.308], [6.364, 1.635, 6.045], [6.615, 4.189, 10.456], [6.475, 1.238, 7.627], [7.896, 3.189, 10.718], [3.366, 1.736, 6.398], [7.773, 1.135, 8.61], [0.888, 9.844, 7.699], [3.148, 7.068, 11.778], [8.456, 7.984, 7.277], [6.737, 3.186, 5.8], [3.499, 5.619, 12.389], [7.346, 0.198, 9.907], [1.851, 8.677, 5.516], [4.336, 3.3, 18.261], [4.457, 2.282, 22.22], [4.067, 2.604, 16.446], [0.831, 3.326, 18.57], [1.156, 8.877, 18.51], [2.706, 1.133, 22.644], [2.981, 7.695, 18.291], [8.217, 7.195, 17.277], [2.704, 10.199, 21.116], [6.21, 10.197, 21.115], [6.949, 5.82, 15.405], [4.457, 3.534, 20.638], [0.996, 4.678, 16.984], [6.209, 8.825, 22.585], [9.707, 8.824, 22.596], [7.968, 8.786, 20.633], [8.513, 3.525, 16.55], [2.705, 6.386, 22.645], [6.188, 10.042, 19.038], [4.457, 0.81, 20.829], [9.704, 4.944, 21.121], [7.956, 6.062, 20.825], [6.208, 1.132, 22.643], [2.673, 10.071, 19.088], [7.749, 8.92, 18.4], [4.456, 7.532, 22.217], [2.547, 5.999, 17.358], [0.949, 8.786, 20.633], [7.959, 3.536, 20.636], [9.577, 1.951, 18.604], [7.997, 10.17, 16.973], [6.169, 2.494, 18.309], [0.956, 0.813, 20.828], [2.703, 4.945, 21.123], [4.455, 6.059, 20.83], [2.657, 1.208, 16.513], [9.692, 4.547, 19.034], [6.208, 3.574, 22.591], [4.022, 10.258, 16.76], [7.959, 0.813, 20.824], [2.584, 2.177, 18.427], [0.571, 3.432, 13.932], [0.956, 3.535, 20.641], [2.702, 8.825, 22.584], [6.207, 6.384, 22.643], [7.959, 2.28, 22.218], [6.207, 4.946, 21.12], [6.217, 6.032, 17.292], [4.458, 8.784, 20.633], [1.069, 10.234, 17.03], [2.591, 4.709, 18.976], [8.01, 3.296, 18.537], [9.716, 9.633, 18.842], [9.878, 6.038, 15.166], [8.093, 8.211, 14.48], [7.958, 7.532, 22.216], [5.823, 7.845, 17.85], [9.702, 3.572, 22.594], [9.781, 0.635, 17.016], [9.294, 9.691, 13.837], [0.953, 7.533, 22.217], [6.597, 4.971, 18.872], [9.704, 6.38, 22.645], [9.707, 10.194, 21.118], [9.706, 1.129, 22.646], [0.954, 6.061, 20.829], [4.41, 9.245, 18.402], [0.61, 2.29, 16.623], [2.845, 3.076, 12.567], [10.249, 3.874, 15.667], [2.706, 3.575, 22.596], [0.956, 2.279, 22.223], [8.32, 6.879, 15.541], [2.315, 6.483, 15.35], [1.712, 7.514, 12.307], [4.413, 5.202, 17.159], [0.686, 7.352, 17.251], [6.305, 1.359, 15.428], [7.022, 7.003, 12.161], [0.778, 7.242, 15.47], [9.448, 0.761, 15.01]]}, "run_times": ["melt and quench of 2 cells with the learned potential PET-MAD, 64 runs (153 atoms): 1,929 to 5,661 s each on 4 vCPUs (AMD EPYC, Intel Xeon).", "r²SCAN relaxation, 128 runs (153 atoms): 96 to 841 s each on 16 vCPUs (AMD EPYC, Intel Xeon).", "HSE06 single point, 4 runs (153 atoms): 446 to 728 s each on 16 vCPUs (AMD EPYC, Intel Xeon)."]}